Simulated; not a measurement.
{"formula": "NdP5O14", "space_group": "Pmna", "property": "electric field gradients and quadrupole couplings", "method": {"name": "r²SCAN", "program": "our DFT code", "known_error": "In our tests on 74 crystals, 83 quadrupole couplings of various elements lay typically 10% from the measured ones, and within 25% four times in five, though small ones can be far off."}, "notes": ["The gradients are for atoms at rest. Vzz is the tensor's principal value of largest size. A coupling is the size of eQVzz/h, for the isotope's tabulated quadrupole moment Q (Stone, IAEA, INDC(NDS)-0833, 2021). A site's number counts its element's sites in the structure's order.", "Any hyperfine field from the 4f moments of Nd is left out.", "The remaining notes are on the crystal's structure and ground state.", "A measured crystal that otherwise matches it is reported with a distortion to a lower symmetry, which the calculated one lacks.", "Nd is calculated as trivalent, with its 4f electrons held in the core, so their moment and levels are left out. Its PAW file is pslibrary's, regenerated with an added f projector that was set by agreement with VASP.", "The gap in r²SCAN is usually too narrow, but the 4f levels that are left out, above all Pr's and Tb's, can really lie inside a wide gap, and make the real one narrower still."], "caution": "Some of these results are doubtful; see the notes after them.", "structure": {"cell": {"a": 13.096, "b": 8.821, "c": 9.053}, "sites": [["Nd", "4h", 0, 0.223, 0.1903], ["P", "4e", 0.2042, 0, 0], ["P", "4f", 0.1743, 0.5, 0], ["P", "4h", 0, 0.1856, 0.754], ["P", "8i", 0.1642, 0.2638, 0.5504], ["O", "4h", 0, 0.0327, 0.6866], ["O", "4h", 0, 0.2097, 0.9152], ["O", "8i", 0.0938, 0.2854, 0.6886], ["O", "8i", 0.1129, 0.2736, 0.4069], ["O", "8i", 0.1197, 0.4187, 0.1184], ["O", "8i", 0.1507, 0.0872, 0.1155], ["O", "8i", 0.2172, 0.1091, 0.5865], ["O", "8i", 0.2462, 0.3876, 0.5828]], "relaxed_in": "r²SCAN", "starting_structure": "a measured one from the Crystallography Open Database"}, "values": {"sites": {"Nd": {"Vzz_1e21_V_per_m2": null}, "P1": {"Vzz_1e21_V_per_m2": -8.83, "asymmetry": 0.49}, "P2": {"Vzz_1e21_V_per_m2": -9.43, "asymmetry": 0.59}, "P3": {"Vzz_1e21_V_per_m2": -8.93, "asymmetry": 0.46}, "P4": {"Vzz_1e21_V_per_m2": -5.13, "asymmetry": 0.21}, "O1": {"Vzz_1e21_V_per_m2": 8.4, "asymmetry": 0.14, "Vzz_axis": "towards a neighbouring P", "isotope": "17O", "quadrupole_coupling_size_MHz": 5.2, "highest_NQR_line_MHz": 1.55}, "O2": {"Vzz_1e21_V_per_m2": 8.87, "asymmetry": 0.07, "Vzz_axis": "towards a neighbouring P", "isotope": "17O", "quadrupole_coupling_size_MHz": 5.49, "highest_NQR_line_MHz": 1.65}, "O3": {"Vzz_1e21_V_per_m2": 13.7, "asymmetry": 0.36, "Vzz_axis": "at 23° to its shortest bond (to P)", "isotope": "17O", "quadrupole_coupling_size_MHz": 8.46, "highest_NQR_line_MHz": 2.48}, "O4": {"Vzz_1e21_V_per_m2": 8.34, "asymmetry": 0.02, "Vzz_axis": "towards a neighbouring P", "isotope": "17O", "quadrupole_coupling_size_MHz": 5.16, "highest_NQR_line_MHz": 1.55}, "O5": {"Vzz_1e21_V_per_m2": 8.8, "asymmetry": 0.16, "Vzz_axis": "towards a neighbouring P", "isotope": "17O", "quadrupole_coupling_size_MHz": 5.45, "highest_NQR_line_MHz": 1.63}, "O6": {"Vzz_1e21_V_per_m2": 8.51, "asymmetry": 0.05, "Vzz_axis": "towards a neighbouring P", "isotope": "17O", "quadrupole_coupling_size_MHz": 5.27, "highest_NQR_line_MHz": 1.58}, "O7": {"Vzz_1e21_V_per_m2": 13.7, "asymmetry": 0.31, "Vzz_axis": "at 21° to its shortest bond (to P)", "isotope": "17O", "quadrupole_coupling_size_MHz": 8.49, "highest_NQR_line_MHz": 2.5}, "O8": {"Vzz_1e21_V_per_m2": 14.5, "asymmetry": 0.2, "Vzz_axis": "at 18° to its shortest bond (to P)", "isotope": "17O", "quadrupole_coupling_size_MHz": 9.0, "highest_NQR_line_MHz": 2.68}}}, "ground_state": {"method": "r²SCAN", "program": "our DFT code", "energy_above_hull_meV_per_atom": 0, "magnetic_order_without_4f_moments": "none"}, "notes_on_the_results": {"notes": ["In 10²¹ V/m², Vzz comes out as +9.65 (asymmetry 0.89) at Nd. That isn't given as a value, since the 4f electrons are frozen as a round shell, which leaves out their own gradient.", "By Löwdin's projections, O3's p orbital along the axis of Vzz holds 1.47 electrons, and the two across it 1.80 each on average; O7's p orbital along the axis of Vzz holds 1.48 electrons, and the two across it 1.81 each on average; O8's p orbital along the axis of Vzz holds 1.47 electrons, and the two across it 1.82 each on average. These counts move charge from anions to cations, so they compare only between sites with like neighbours, and to about 0.03 electron. In our tests such counts followed large changes of a gradient, but not always those of about 10%.", "Where the asymmetry is near 1, Vzz's sign and axis say little."]}, "run_times": {"this_property": ["Our DFT code, r²SCAN single point with electric field gradients (80 atoms, 36 k-points): 42 s on 16 vCPUs (Intel Xeon).", "Our DFT code, r²SCAN single point (80 atoms, 36 k-points): 83 s on 16 vCPUs (Intel Xeon).", "Together these used 33 vCPU-minutes."]}}